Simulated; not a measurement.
{"formula": "La2Al3Sn", "space_group": "Pmm2", "property": "optical response and colour of a metal", "method": {"name": "r²SCAN", "program": "dft", "known_error": "In our tests on 21 metals, its reflectance near 633 nm missed the measured one by 4 percentage points in the median, but by 19 to 28 in copper, TiN and AuAl₂, and in an earlier test by 38 in VN."}, "notes": ["The spectrum is that of independent particles, without local fields or spin–orbit coupling. The free electrons' damping isn't calculated, but taken as 0.1 eV. The transitions between bands are smeared by 0.1 eV, and their lifetimes, which would smooth peaks and dips, are left out.", "A reflectance is a flat surface's at normal incidence, and the colour is that of its mirror reflection in daylight. They and ε are means over polarisations. The film is free-standing and has that mean ε, and the sunlight is AM1.5G. The sphere is far smaller than the wavelength, and a value for a range is a mean over photon energy. The dip is the lowest clear local minimum from 390 to 750 nm, and its place is only rough.", "r²SCAN misplaces the f levels of La, so the transitions from or to them are unreliable.", "The lowest plasmon is taken as the first energy at which ε₁ rises through zero with an ε₂ under 2, or under 5 if that zero is sharp. The strongest peak of energy loss can lie far higher. Over 8 eV ε₁ often grazes zero, so the plasmon can be many eV wide, and another zero could have counted. Its energy hasn't been tested against measurement."], "structure": {"cell": {"a": 4.492, "b": 4.499, "c": 7.803}, "sites": [["La", "1a", 0, 0, 0], ["La", "1b", 0, 0.5, 0.4942], ["Al", "1c", 0.5, 0, 0.3263], ["Al", "1c", 0.5, 0, 0.6517], ["Al", "1d", 0.5, 0.5, 0.1744], ["Sn", "1d", 0.5, 0.5, 0.8332]], "relaxed_in": "r²SCAN", "starting_structure": "a calculated one from the Materials Project"}, "values": {"unscreened_plasma_energy_of_free_electrons_eV": 3.35, "least_unscreened_plasma_energy_over_polarisations_eV": 2.93, "polarisation_of_plasmon_and_onset": "along b", "lowest_plasmon_eV": 12.8, "interband_onset_eV": null, "reflectance_percent": {"450 nm": 47, "550 nm": 45, "633 nm": 49, "650 nm": 51}, "permittivity_at_633_nm": {"ε1": 0.13, "ε2": 15}, "dip_in_reflectance": {"wavelength_nm": 540, "reflectance_percent": 45}, "interband_ε2": {"0.5 eV": 4.4, "0.75 eV": 6.3, "1 eV": 15, "1.25 eV": 29, "1.5 eV": 37, "2 eV": 15, "3 eV": 16, "5 eV": 9.2}, "colour_CIELAB": {"L*": 73, "a*": 3, "b*": -1, "C*": 3}, "sunlight_absorbed_by_an_opaque_piece_percent": 48, "daylight_through_a_10_nm_film_percent": 30, "width_of_hyperbolic_range_eV": 0.0, "absorption_of_a_small_sphere_in_water_um2_per_um3": {"400 to 700 nm": 15, "700 to 1350 nm": 3.8}, "mean_interband_ε2_from_800_to_2500_nm": 19}, "ground_state": {"method": "r²SCAN", "program": "dft", "energy_above_hull_meV_per_atom": 0, "magnetic_order": "none"}, "notes_on_the_results": {"notes": ["The free electrons' plasma energy is 3.35 eV (2.9 along a, 3.6 along b and 3.5 along c). The plasmon is given for light polarised along b, where the crystal conducts best. That polarisation's ε₁ first rises through zero at 0.68 eV, but with an ε₂ of 9.2 that is too damped to count as a plasmon. The lowest zero that is sharp, or has little loss, is the plasmon at 12.80 eV.", "Up to 8 eV, the mean ε₂ of the transitions between bands has a local peak of 37 at 1.4 eV. For light polarised along b, the ε₂ of the transitions between bands is already over 1 at 0.3 eV, the lowest energy that is looked at, so no onset is given. A clear window, in which it stays under 1 just above the plasmon, is looked for only where the plasmon lies under 5 eV.", "At 633 nm, by axis, ε is −1.4 + 14i along a, 0.67 + 15i along b and 1.1 + 15i along c. Depending on the polarisation, it reflects 50% along a, 49% along b and 47% along c, a contrast of 3 points.", "The absorption of a small sphere of it in water has no strong, clear peak between 0.5 and 5 eV, but rises to 59 μm² per μm³ by 5 eV. The sphere's plasmon needs ε₁ near −3.5 and a small ε₂.", "From 2.88 eV to 4.15 eV, ε₁ is negative for one polarisation and positive for another, and that is the widest of several such stretches. But to count as hyperbolic it has to be larger in size than ε₂ in both, and no such range is 0.05 eV wide. Within that stretch it comes nearest at 3.26 eV, where ε is 2.0 + 11i along a, −2.6 + 16i along b and −2.7 + 15i along c."]}, "run_times": {"this_property": ["r²SCAN single point with independent-particle optics (6 atoms, 392 k-points, 196-point k-mesh for the optics, 91 bands, k·p interpolation between the k-points): 66 s on 4 vCPUs (AMD EPYC)."]}}